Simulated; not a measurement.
{"formula": "SnGe2Br6", "space_group": "P-3m1", "property": "electric field gradients and quadrupole couplings", "method": {"name": "r²SCAN+rVV10", "program": "dft", "known_error": "In our tests on 74 crystals, 83 quadrupole couplings of various elements lay typically 10% from the measured ones, and within 25% four times in five, though small ones can be far off."}, "notes": ["The gradients are for atoms at rest. Vzz is the tensor's principal value of largest size. A coupling is the size of eQVzz/h, for the isotope's tabulated quadrupole moment Q (Stone, IAEA, INDC(NDS)-0833, 2021). A site's number counts its element's sites in the structure's order.", "Spin–orbit coupling is left out, which can move the gradients at and beside Sn. In our tests it moved some heavy elements' by next to nothing, and Bi's in Bi₂Se₃ by over half.", "The remaining notes are on the crystal's structure and ground state.", "The gap of a halide in r²SCAN+rVV10 is typically 25 to 35% too narrow, by our tests."], "structure": {"cell": {"a": 4.076, "c": 19.178}, "sites": [["Sn", "1a", 0, 0, 0], ["Ge", "2d", "1/3", "2/3", 0.3374], ["Br", "2c", 0, 0, 0.2556], ["Br", "2d", "1/3", "2/3", 0.0942], ["Br", "2d", "1/3", "2/3", 0.5808]], "relaxed_in": "r²SCAN+rVV10", "starting_structure": "a calculated one from the Open Quantum Materials Database"}, "values": {"sites": {"Sn": {"Vzz_1e21_V_per_m2": 0.012, "asymmetry": 0.0}, "Ge": {"Vzz_1e21_V_per_m2": 0.88, "asymmetry": 0.0, "isotope": "73Ge", "quadrupole_coupling_size_MHz": 4.19, "highest_NQR_line_MHz": 0.698}, "Br1": {"Vzz_1e21_V_per_m2": -2.13, "asymmetry": 0.0, "Vzz_axis": "along c", "isotope": "79Br", "quadrupole_coupling_size_MHz": 15.9, "highest_NQR_line_MHz": 7.96}, "Br2": {"Vzz_1e21_V_per_m2": 4.87, "asymmetry": 0.0, "Vzz_axis": "along c", "isotope": "79Br", "quadrupole_coupling_size_MHz": 36.3, "highest_NQR_line_MHz": 18.2}, "Br3": {"Vzz_1e21_V_per_m2": -2.1, "asymmetry": 0.0, "Vzz_axis": "along c", "isotope": "79Br", "quadrupole_coupling_size_MHz": 15.7, "highest_NQR_line_MHz": 7.83}}}, "ground_state": {"method": "r²SCAN+rVV10", "program": "dft", "energy_above_hull_meV_per_atom": 38, "magnetic_order": "none"}, "notes_on_the_results": {"notes": ["By Löwdin's projections, Br1's p orbital along the axis of Vzz holds 1.78 electrons, and the two across it 1.74 each on average; Br2's p orbital along the axis of Vzz holds 1.76 electrons, and the two across it 1.78 each on average; Br3's p orbital along the axis of Vzz holds 1.78 electrons, and the two across it 1.74 each on average. These counts move charge from anions to cations, so they compare only between sites with like neighbours, and to about 0.03 electron. In our tests an imbalance of under 0.2 electron followed the gradient poorly."]}, "run_times": {"this_property": ["r²SCAN+rVV10 single point with electric field gradients (9 atoms, 162 k-points): 16 s on 4 vCPUs (Intel Xeon).", "r²SCAN+rVV10 single point (9 atoms, 162 k-points): 21 s on 4 vCPUs (Intel Xeon).", "Together these used 2.5 vCPU-minutes."]}}